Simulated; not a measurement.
{"formula": "Tl2PdSe2", "space_group": "Pbam", "property": "plasma frequency and Fermi velocity", "method": {"name": "r²SCAN+rVV10", "program": "The DFT code and BoltzTraP2 26.3.1", "known_error": "In our tests on 28 metals, its plasma frequencies missed the measured ones by 13% in the median and were mostly too high, most of all in the magnets Fe and FeSn, at 1.7 and 2.6 times the measured."}, "notes": ["BoltzTraP2 interpolated the bands from 936 irreducible k-points. The sums over the Fermi surface are at 300 K, without spin–orbit coupling. The plasma frequency is Drude's, unscreened. All electrons are taken to have one mean free path λ, which isn't calculated. Correlations that make electrons heavier are left out."], "caution": "Some of these results are doubtful; see the notes after them.", "values": {"plasma_frequency_eV": 0.76, "rms_fermi_velocity_1e5_m_per_s": 2.79, "resistivity_times_mean_free_path_1e-16_ohm_m2": 250, "lowest_plasma_frequency_eV": 0.54, "highest_plasma_frequency_eV": 0.9, "resistivity_times_mean_free_path_along_best_axis_1e-16_ohm_m2": 184, "resistivity_times_mean_free_path_along_worst_axis_1e-16_ohm_m2": 433}, "structure": {"cell": {"a": 6.035, "b": 11.373, "c": 3.695}, "sites": [["Tl", "4g", 0.1131, 0.347, 0], ["Pd", "2a", 0, 0, 0], ["Se", "4h", 0.1795, 0.1124, 0.5]], "relaxed_in": "r²SCAN+rVV10", "starting_structure": "a calculated one from the Materials Project"}, "ground_state": {"method": "r²SCAN+rVV10", "program": "dft", "energy_above_hull_meV_per_atom": 0, "magnetic_order": "none"}, "notes_on_the_results": {"notes": ["The plasma frequency is 0.90 eV along b, 0.79 along c and 0.54 along a, with a root mean square of 0.76. On their own k-mesh, these sums have 0.072 states per eV and atom at the Fermi level.", "The resistivity times λ is 184 × 10⁻¹⁶ Ω m² along b, 237 along c and 433 along a, with a harmonic mean of 250.", "In this method it has few carriers, whose number rests on a slight overlap of the bands, so these figures are only rough.", "The remaining notes are on the crystal's structure and ground state.", "The ground state's bands, in r²SCAN+rVV10, touch or overlap only slightly, and that functional can close a real gap.", "Spin–orbit coupling takes the ground state's density of states at the Fermi level from 0.08 to 0.12 per eV per atom."]}, "run_times": {"this_property": ["r²SCAN+rVV10 single point with band energies, 7 runs (10 atoms, 192 k-points): from 12 s (bands at 64 k-points) to 40 s (bands at 936 k-points) on 16 vCPUs (AMD EPYC), summing to 2.7 min.", "BoltzTraP2, band interpolation and Boltzmann transport, 4 runs (10 atoms, 4 bands): from 3 s (64 irreducible k-points) to 6 s (936 irreducible k-points) on 4 vCPUs (AMD EPYC), summing to 15 s.", "Together these used 44 vCPU-minutes."]}}